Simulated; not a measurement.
{"property": "how strain changes a hop's barrier", "host": "anatase TiO2", "formula": "TiO2", "defect": "S on a site of O paired with a vacancy of O", "symbol": "S_O–v_O", "method": "Plane-wave PAW DFT, in a supercell of 162 sites with one k-point away from Γ, Gaussian smearing of 0.01 eV and no symmetry, at 0 K and without vibrations, dispersion or spin–orbit coupling. The starts are the lowest form and the highest saddle of the lowest path for long-range travel that a search with elastic bands had found in r²SCAN, without strain and with an older build. That path keeps the vacancy within 4.6 Å of the guest. r²SCAN relaxed the atoms to 0.005 eV/Å without strain, and to 0.01 at each strain of the series. The saddle, to twice those forces, came from a minimum-mode search that tested its curvature and order once but not its ends, and was mostly followed by relaxations across that mode and our own Newton steps along it. HSE06 and PBEsol each moved the atoms again, without strain. Each method has its own lattice and elastic constants, and its cutoff's middle is 570 eV in r²SCAN, 510 eV in HSE06 and 510 eV in PBEsol. Each relaxed cell was searched for lower electronic states. A strained one starts from the unstrained structure and magnetic order, so another form may come lower under strain. Dipoles come from the stress less the perfect supercell's, averaged over the defect's own symmetry. Charged formation energies have Kumagai and Oba's correction, with r²SCAN's static permittivity and its slope in the strain. Their dipoles take the band edge's own slope, in place of the program's estimated offset. A barrier is a plain difference of energies.", "known_error": "This kind missed its check against measurements. The main methods missed five measured migration volumes, all small, by 93% of their mean size on average. Only one was in a host with a gap, germanium, where r²SCAN has the right sign but over twice the size. No saddle's anisotropy was checked. A migration volume can depend on the supercell's size, mostly in oxides and Ge. In r²SCAN a larger supercell changed 13 of 77 migration volumes by over 10% and 0.5 Å³, with a median of 19% among those. Ten of them were among the 32 in oxides, and two among the five in Ge.", "definitions": "Strain and stress are positive in tension. The conventional cell's a lies along x and its b in the plane of x and y, and tensors are listed as xx, yy, zz, yz, xz and xy. The elastic dipole is minus the formation energy's slope in the strain, with the atoms' chemical potentials fixed. The relaxation volume is that energy's slope in the pressure, where 1 Å³ is 6.24 meV/GPa. It's the crystal's change of volume at a fixed number of sites. An atom's listed neighbours are only its nearest, and may leave out bonds that are over about a tenth longer. So these volumes and the series leave out the new site that a vacancy's atom may take elsewhere, which its formation volume and enthalpy would include. A charged defect's values depend on where its electrons go, and have the Fermi level tied to the valence band's top unless they name the conduction band. Where a strain splits either edge, dipoles and slopes take its mean. The barrier is the saddle's energy over the lowest form's, which needn't lie beside it, and leaves out the defect's formation. The migration dipole is the saddle's less the mean over the lowest form's orientations, and a positive migration volume means that pressure raises the barrier. Under biaxial strain the crystal is a film on the named plane with a free face, and under uniaxial stress a bar along the named direction with free sides, both by linear elasticity. Slopes are for the printed orientation under each equivalent plane or direction. The series takes at each sign the one that lowers the energy most, as if the defect could turn, and does so for the form and the saddle separately, so it gives the easiest copy of this hop, which needn't be enough for long-range travel. The barrier's slopes hold only while a strain splits the lowest form's orientations by less than kT.", "notes": ["This host's static permittivity grows quickly under tension, and its inverse is extrapolated linearly, so charged states' values there are less sure.", "Another form lay within 0.15 eV of the lowest, and could fall below it under strain.", "This charge needn't be the stable one at a given Fermi level."], "host_crystal": {"space_group": "I4_1/amd", "a_b_c_Å": {"r²SCAN": [3.777, 3.777, 9.581], "HSE06": [3.759, 3.759, 9.586], "PBEsol": [3.77, 3.77, 9.553]}, "volume_per_atom_Å3": {"r²SCAN": 11.39, "HSE06": 11.29, "PBEsol": 11.31}, "bulk_modulus_GPa": {"r²SCAN": 189, "HSE06": 201, "PBEsol": 181}, "elastic_constants_in_r²SCAN_GPa": {"C11": 363, "C12": 159, "C13": 152, "C33": 209, "C44": 51, "C66": 65}, "band_gap_eV": {"r²SCAN": 2.52, "HSE06": 3.71, "PBEsol": 2.1}, "gap_under_pressure_meV_per_GPa": {"r²SCAN": -3.4, "HSE06": -1.3, "PBEsol": -7.5}}, "lowest_form": {"charge": 2, "net_spin_μB": 0, "structure_in_r²SCAN": {"point_group_within_0.1_Å": "1", "in_words": "One S lies between the sites, with 1 Ti at 2.26 Å and 2 Ti at 2.47 Å. A site of O, which in the perfect crystal has 3 neighbours at a mean 1.95 Å, is empty, with 3 Ti at 2.04 to 2.18 Å from its middle. A site of O, which in the perfect crystal has 3 neighbours at a mean 1.95 Å, is empty, with 3 Ti at 2.14 to 2.26 Å from its middle. The host's other largest moves are O by 0.48 Å, Ti by 0.40 Å and O by 0.31 Å.", "nearest_atoms_Å": ["S 0.00 -0.46 -0.11", "O -2.45 1.15 1.75", "Ti 0.90 -0.67 -2.39", "Ti 0.92 -2.74 0.11", "Ti -3.03 1.13 0.00", "Ti -0.81 1.16 2.63", "Ti 1.26 1.41 0.01", "O -1.01 -2.90 0.52"]}, "Bader_charges_and_volumes_in_r²SCAN": "S -1.00 e and 24.5 Å³; the perfect host's O -1.19 e and 13.6 Å³; the perfect host's Ti +2.37 e and 6.9 Å³", "elastic_dipole_eV": {"r²SCAN": [15.1, 13.0, 15.4, 0.1, -0.3, 3.8], "HSE06": [19.7, 14.9, 17.3, 0.3, -0.9, 3.5], "PBEsol": [13.9, 11.7, 13.8, 0.0, -0.2, 3.6]}, "relaxation_volume_Å3": {"r²SCAN": 12.6, "HSE06": 13.8, "PBEsol": 12.0}, "relaxation_volume_with_the_Fermi_level_at_the_conduction_band_Å3": {"r²SCAN": 11.5, "HSE06": 13.4, "PBEsol": 9.6}}, "saddle": {"charge": 2, "net_spin_μB": 0, "structure_in_r²SCAN": {"point_group_within_0.1_Å": "1", "in_words": "One S has 3 Ti at 2.25 to 2.35 Å and 2 O at 2.63 to 2.67 Å, and lies 0.78 Å from a site of O, which in the perfect crystal has 3 neighbours at a mean 1.95 Å. One O lies between the sites, with 1 Ti at 1.70 Å. A site of O, which in the perfect crystal has 3 neighbours at a mean 1.95 Å, is empty, with 3 Ti at 2.02 to 2.21 Å from its middle. A site of O, which in the perfect crystal has 3 neighbours at a mean 1.95 Å, is empty, with 3 Ti at 2.05 to 2.30 Å from its middle. The host's other largest moves are O by 0.42 Å, Ti by 0.38 Å, O by 0.36 Å and O by 0.36 Å.", "nearest_atoms_Å": ["S 1.27 -0.72 1.64", "O -0.45 0.41 -0.47", "Ti 0.63 -0.90 -0.62", "O -2.97 -0.78 -2.34", "Ti -3.41 -0.76 -0.53", "Ti 0.51 3.21 -0.68", "Ti -1.27 -0.78 -3.21", "Ti 0.48 1.33 2.11", "Ti 0.49 -2.90 1.89", "O 2.50 1.49 2.36", "O 2.48 -3.02 2.30"]}, "Bader_charges_and_volumes_in_r²SCAN": "S -0.94 e and 22.7 Å³; O -1.09 e and 17.7 Å³", "elastic_dipole_eV": {"r²SCAN": [11.2, 20.9, 21.4, 1.5, 1.4, -0.5], "HSE06": [14.4, 23.2, 23.2, 1.6, 1.8, -0.4], "PBEsol": [9.8, 19.4, 18.7, 1.3, 1.0, -0.4]}, "relaxation_volume_Å3": {"r²SCAN": 16.5, "HSE06": 17.1, "PBEsol": 15.5}, "relaxation_volume_with_the_Fermi_level_at_the_conduction_band_Å3": {"r²SCAN": 15.4, "HSE06": 16.7, "PBEsol": 13.1}}, "hop": {"largest_moves_between_its_ends": "O by (2.0, 1.9, 0.9) Å and S by (-0.9, -0.2, 0.0) Å", "barrier_eV": {"r²SCAN": 2.0, "HSE06": 2.03, "PBEsol": 1.89}, "migration_dipole_eV": {"r²SCAN": [-2.9, 6.8, 6.0, 1.5, 1.4, -0.5], "HSE06": [-2.9, 5.9, 5.9, 1.6, 1.8, -0.4], "PBEsol": [-3.0, 6.6, 4.9, 1.3, 1.0, -0.4]}, "migration_volume_Å3": {"r²SCAN": 3.9, "HSE06": 3.4, "PBEsol": 3.5}, "slopes_of_the_barrier": {"meV_per_%_of_biaxial_strain": {"(0 0 1)": {"r²SCAN": 48, "HSE06": 53, "PBEsol": 41}}, "meV_per_%_of_strain_under_uniaxial_stress": {"[1 0 0]": {"r²SCAN": 77, "HSE06": 74, "PBEsol": 73}, "[0 1 0]": {"r²SCAN": -38, "HSE06": -32, "PBEsol": -39}}}, "classical_rates_with_an_assumed_prefactor_of_1e13_per_s": {"at_400_°C": {"log10_of_hops_per_s": {"r²SCAN": -2.0, "HSE06": -2.2, "PBEsol": -1.2}, "factor_at_1_GPa_of_pressure": {"r²SCAN": 0.66, "HSE06": 0.7, "PBEsol": 0.68}, "range_of_the_methods_in_decades": 1.1}}}, "agreement_of_the_methods": "Each of the defect's volumes and slopes has 3 methods. Of the 8 that aren't close to zero, they agree on every sign, and their range is a median 16% of the largest size.", "series_in_r²SCAN": {"hydrostatic_pressure": {"volume_change_%": [-1.5, 0.0, 1.5], "pressure_GPa": [2.9, 0.0, -2.78], "lowest_form": {"mean_distance_from_S_to_its_3_nearest_Ti_Å": [2.405, 2.4, 2.393], "mean_distance_from_an_empty_site_of_O_to_its_neighbours_Å": [2.129, 2.146, 2.163]}, "saddle": {"mean_distance_from_S_to_its_3_nearest_Ti_Å": [2.304, 2.312, 2.319], "mean_distance_from_an_empty_site_of_O_to_its_neighbours_less_any_that_has_left_its_site_Å": [2.125, 2.141, 2.159]}, "barrier_eV": [2.078, 2.005, 1.938]}, "biaxial_strain_on_(0 0 1)": {"strain_%": [-2.0, -1.0, 0.0, 1.0, 2.0], "stress_GPa": [-5.89, -2.97, 0.0, 3.04, 6.17], "volume_change_per_unit_strain": 0.54, "lowest_form": {"mean_distance_from_S_to_its_3_nearest_Ti_Å": [2.455, 2.419, 2.4, 2.389, 2.385], "mean_distance_from_an_empty_site_of_O_to_its_neighbours_Å": [2.109, 2.127, 2.146, 2.165, 2.182]}, "saddle": {"mean_distance_from_S_to_its_3_nearest_Ti_Å": [2.307, 2.308, 2.312, 2.317, 2.322], "mean_distance_from_an_empty_site_of_O_to_its_neighbours_less_any_that_has_left_its_site_Å": [2.115, 2.128, 2.141, 2.156, 2.174]}, "barrier_eV": [1.878, 1.951, 2.005, 2.044, 2.05]}, "uniaxial_stress_along_[1 0 0]_unless_another_is_named": {"strain_%": [-1.0, 0.0, 1.0], "stress_GPa": [-2.46, 0.0, 2.42], "volume_change_per_unit_strain": 0.22, "lowest_form": {"direction": ["[0 1 0]", null, "[1 0 0]"], "mean_distance_from_S_to_its_3_nearest_Ti_Å": [2.403, 2.4, 2.391], "mean_distance_from_an_empty_site_of_O_to_its_neighbours_Å": [2.14, 2.146, 2.157]}, "saddle": {"direction": ["[1 0 0]", null, "[0 1 0]"], "mean_distance_from_S_to_its_3_nearest_Ti_Å": [2.312, 2.312, 2.317], "mean_distance_from_an_empty_site_of_O_to_its_neighbours_less_any_that_has_left_its_site_Å": [2.135, 2.141, 2.146]}, "barrier_eV": [1.933, 2.005, 1.99]}}, "run_times": ["r²SCAN relaxation and search for lower states of the perfect supercell, in the DFT code (162 atoms): 199 s on 8 vCPUs (AMD EPYC).", "r²SCAN relaxation and search for lower states, in the DFT code (161 atoms): 333 s on 8 vCPUs (AMD EPYC 9755).", "r²SCAN relaxations and searches for lower states under strain of the perfect supercell, in the DFT code, 4 runs (162 atoms): 384 to 749 s each on 8 vCPUs (AMD EPYC).", "r²SCAN relaxations and searches for lower states under strain, in the DFT code (161 atoms): 2,699 s on 8 vCPUs (AMD EPYC 9755).", "r²SCAN saddle search and search for lower states, in the DFT code (161 atoms): 1,563 s on 8 vCPUs (AMD EPYC 9755).", "r²SCAN saddle searches and searches for lower states under strain, in the DFT code (161 atoms): 3,158 s on 8 vCPUs (AMD EPYC 9755).", "HSE06 relaxation and search for lower states of the perfect supercell, in the DFT code (162 atoms): 39 s on one H200.", "HSE06 relaxation and search for lower states, in the DFT code (161 atoms): 38 s on one H100.", "HSE06 saddle search and search for lower states, in the DFT code (161 atoms): 45 s on one H100.", "PBEsol relaxation and search for lower states of the perfect supercell, in the DFT code (162 atoms): 100 s on 8 vCPUs (AMD EPYC).", "PBEsol relaxation and search for lower states, in the DFT code (161 atoms): 173 s on 8 vCPUs (AMD EPYC 9755).", "PBEsol saddle search and search for lower states, in the DFT code (161 atoms): 277 s on 8 vCPUs (AMD EPYC 9755)."]}